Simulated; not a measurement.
{"formula": "CrFeSb", "space_group": "F-43m", "property": "Bader charges", "method": {"name": "r²SCAN, with Bader's analysis of the density", "program": "our DFT code", "known_error": "In our tests on over 100 crystals, our DFT code's and VASP's mean charges of an element differed by 0.01 e in the median, and by about 0.3 e at most, in perchlorates, where our DFT code's match a calculation with all the electrons."}, "notes": ["A Bader charge is not an oxidation state: in a salt it's usually smaller, and in an alloy it also counts how the atoms share the space.", "Our own script averages the atoms' charges, and gives any maximum of the density on a bond between two like atoms of a non-metal or metalloid to those atoms.", "Electrons between the atoms, as in an electride, count as an atom's unless the density has a maximum there.", "The values leave out spin–orbit coupling.", "The remaining notes are on the crystal's structure and ground state.", "r²SCAN puts the magnetic metals Cr, Fe and Co too low in energy beside many of their compounds, so one that has been made can seem unstable, most of all where that element is among its competing phases.", "r²SCAN can give a metal moments that are too large, or that the real one lacks, and can choose the wrong order.", "r²SCAN's large moments on Cr made several metals' volumes over 5% too large in our tests."], "structure": {"cell": {"a": 6.032}, "sites": [["Cr", "4a", 0, 0, 0], ["Fe", "4c", 0.25, 0.25, 0.25], ["Sb", "4b", 0.5, 0.5, 0.5]], "relaxed_in": "r²SCAN", "starting_structure": "a calculated one from the Open Quantum Materials Database"}, "values": {"mean_charges_e": {"Cr": 0.72, "Fe": -0.16, "Sb": -0.56}, "mean_basin_volumes_Å3": {"Cr": 13.7, "Fe": 14.5, "Sb": 26.7}}, "ground_state": {"method": "r²SCAN", "program": "our DFT code", "energy_above_hull_meV_per_atom": 182, "magnetic_order": "ferrimagnetic"}, "run_times": {"this_property": ["Our DFT code, r²SCAN single point with Bader charges (3 atoms, 16×16×16 k-mesh, spin-polarised): 48 s on 4 vCPUs (Intel Xeon)."]}}